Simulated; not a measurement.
{"formula": "La4Ag2InAl", "space_group": "R-3m", "property": "orbital make-up of the electronic states", "method": {"name": "r²SCAN, with Löwdin's projections of the states", "program": "our DFT code", "known_error": "In our tests on 61 crystals, our DFT code and VASP agreed within 0.05 eV on a centre and 1 point on a share nine times in ten, but another choice of orbitals often changes a share by 10 to 60% of itself, and typically moves a centre by 0.1 eV, or by 0.3 for an early metal's d and 0.7 for a metal's p."}, "notes": ["Our DFT code projects the states on free atoms' orbitals, made orthogonal by Löwdin's method, and our own script averages over energy, so counts and shares are approximate.", "A shell's centre is the mean energy of the middle 80% of its filled states, over all its element's atoms, and its marks are the means around their 10% and 90% points. Its count includes its share of the bonds, so a formally empty shell has one too.", "Energies are from the Fermi level, and states are counted down to −12 eV, or −17 for La 5d, In 5s, In 5p and Al 3p. A shell may have gaps between its marks, so its centre is a mean and needn't be a level. Weight in a distant band can pull a mark far out, and the centre too.", "Densities of states are of both spins, and are converged to about 5%, except beside narrow peaks and in dips. Those at the Fermi level are averaged over about 0.1 eV, so beside a steep edge they take in its tail.", "The rest of the states lies in shells that aren't named, such as most elements' outer s, or in no orbital, as between the atoms. Most metals' empty p shells aren't projected on, so their neighbours' counts and shares take in part of that weight.", "The d shell of La is wide enough to take in part of the neighbours' states, so its weight in the filled states and at the Fermi level can be too high.", "The f shell of La is empty in the free atom, so its count is mixed in from other states, and its weight in the filled states and at the Fermi level depends much on the projection.", "These states are calculated without spin–orbit coupling, which would split In 5p."], "caution": "The crystal's structure or ground state is in some doubt; see the notes after the results.", "values": {"filled_shells": {"La 5d": {"electrons_per_atom": 2.1, "centre_eV": -1.71, "lower_mark_eV": -4.7, "upper_mark_eV": -0.2}, "La 4f": {"electrons_per_atom": 0.1, "centre_eV": -1.12, "lower_mark_eV": -4.3, "upper_mark_eV": -0.1}, "Ag 4d": {"electrons_per_atom": 9.8, "centre_eV": -4.83, "lower_mark_eV": -5.0, "upper_mark_eV": -4.6}, "In 5s": {"electrons_per_atom": 1.2, "centre_eV": -5.3, "lower_mark_eV": -5.9, "upper_mark_eV": -3.5}, "In 5p": {"electrons_per_atom": 2.3, "centre_eV": -1.2, "lower_mark_eV": -3.2, "upper_mark_eV": -0.2}, "Al 3p": {"electrons_per_atom": 2.2, "centre_eV": -1.14, "lower_mark_eV": -2.9, "upper_mark_eV": -0.2}}, "states_at_the_fermi_level_per_eV_per_atom": 0.84, "mean_states_per_eV_per_atom_in_ranges_from_the_fermi_level": {"−1.5 to 0 eV": 0.84, "−0.3 to 0 eV": 0.85, "0 to 0.3 eV": 0.9, "0 to 1.5 eV": 1.12}, "shares_at_the_fermi_level_percent": {"La 5d": 65, "Al 3p": 10, "In 5p": 10, "La 4f": 5, "Ag 4d": 3, "the rest": 7}, "states_at_the_fermi_level_per_eV_per_atom_of_its_element": {"La 5d": 1.1, "La 4f": 0.085, "Ag 4d": 0.093, "In 5s": 0.025, "In 5p": 0.66, "Al 3p": 0.67}}, "structure": {"cell": {"a": 5.476, "c": 26.84}, "sites": [["La", "6c", 0, 0, 0.1282], ["La", "6c", 0, 0, 0.3781], ["Ag", "6c", 0, 0, 0.2525], ["In", "3a", 0, 0, 0], ["Al", "3b", 0, 0, 0.5]], "relaxed_in": "r²SCAN", "starting_structure": "a calculated one from the Alexandria database"}, "ground_state": {"method": "r²SCAN", "program": "our DFT code", "energy_above_hull_meV_per_atom": 38, "magnetic_order": "ferromagnetic", "kind_of_order_is_decided_in_this_method": false}, "notes_on_the_results": {"notes": ["Within 1.5 eV of the Fermi level the density of states, per eV and atom and averaged over about 0.1 eV, is highest (2.20) at the upper end of that range. Within 1.5 eV of the Fermi level it is lowest (0.55) at the lower end of that range.", "The remaining notes are on the crystal's structure and ground state.", "The magnetic order is undecided, since the lowest states are too close to rank with confidence. DFT often gives a metal weak moments that the real one lacks, so this one's may not be real."]}, "run_times": {"this_property": ["Our DFT code, r²SCAN single point with density of states (8 atoms, 8×8×8 k-mesh, 14×14×14 k-mesh for the density of states, spin-polarised): 67 s on 16 vCPUs (AMD EPYC)."]}}